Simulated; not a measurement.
{"formula": "CrRhZnGa", "space_group": "F-43m", "property": "orbital make-up of the electronic states", "method": {"name": "r²SCAN, with Löwdin's projections of the states", "program": "our DFT code", "known_error": "In our tests on 61 crystals, our DFT code and VASP agreed within 0.05 eV on a centre and 1 point on a share nine times in ten, but another choice of orbitals often changes a share by 10 to 60% of itself, and typically moves a centre by 0.1 eV, or by 0.3 for an early metal's d and 0.7 for a metal's p."}, "notes": ["Our DFT code projects the states on free atoms' orbitals, made orthogonal by Löwdin's method, and our own script averages over energy, so counts and shares are approximate.", "A shell's centre is the mean energy of the middle 80% of its filled states, over all its element's atoms, and its marks are the means around their 10% and 90% points. Its count includes its share of the bonds, so a formally empty shell has one too.", "In our tests against measurement (in arXiv:1505.05245 and arXiv:2007.11150), r²SCAN put the d states of Zn and Cd 1.6 to 3.2 eV too high.", "Energies are from the Fermi level, and states are counted down to −12 eV, or −17 for Cr 3d, Zn 3d, Ga 4s and Ga 4p. A shell may have gaps between its marks, so its centre is a mean and needn't be a level. Weight in a distant band can pull a mark far out, and the centre too.", "Densities of states are of both spins, and are converged to about 5%, except beside narrow peaks and in dips. Those at the Fermi level are averaged over about 0.1 eV, so beside a steep edge they take in its tail.", "The rest of the states lies in shells that aren't named, such as most elements' outer s, or in no orbital, as between the atoms. Most metals' empty p shells aren't projected on, so their neighbours' counts and shares take in part of that weight.", "The remaining notes are on the crystal's structure and ground state.", "r²SCAN puts the magnetic metals Cr, Fe and Co too low in energy beside many of their compounds, so one that has been made can seem unstable, most of all where that element is among its competing phases.", "r²SCAN can give a metal moments that are too large, or that the real one lacks, and can choose the wrong order."], "values": {"filled_shells": {"Cr 3d": {"electrons_per_atom": 5.2, "centre_eV": -1.97, "lower_mark_eV": -4.7, "upper_mark_eV": -0.7}, "Rh 4d": {"electrons_per_atom": 8.5, "centre_eV": -2.63, "lower_mark_eV": -4.9, "upper_mark_eV": -1.1}, "Zn 3d": {"electrons_per_atom": 9.9, "centre_eV": -7.38, "lower_mark_eV": -7.6, "upper_mark_eV": -6.8}, "Ga 4s": {"electrons_per_atom": 1.2, "centre_eV": -7.35, "lower_mark_eV": -9.2, "upper_mark_eV": -3.2}, "Ga 4p": {"electrons_per_atom": 2.6, "centre_eV": -3.62, "lower_mark_eV": -6.9, "upper_mark_eV": -0.8}}, "states_at_the_fermi_level_per_eV_per_atom": 0.31, "mean_states_per_eV_per_atom_in_ranges_from_the_fermi_level": {"−1.5 to 0 eV": 0.77, "−0.3 to 0 eV": 0.35, "0 to 0.3 eV": 0.27, "0 to 1.5 eV": 0.32}, "shares_at_the_fermi_level_percent": {"Cr 3d": 40, "Rh 4d": 30, "Ga 4p": 16, "Ga 4s": 2, "Zn 3d": 1, "the rest": 11}, "states_at_the_fermi_level_per_eV_per_atom_of_its_element": {"Cr 3d": 0.49, "Rh 4d": 0.37, "Zn 3d": 0.011, "Ga 4s": 0.029, "Ga 4p": 0.2}}, "structure": {"cell": {"a": 6.03}, "sites": [["Cr", "4a", 0, 0, 0], ["Rh", "4b", 0.5, 0.5, 0.5], ["Zn", "4c", 0.25, 0.25, 0.25], ["Ga", "4d", 0.75, 0.75, 0.75]], "relaxed_in": "r²SCAN", "starting_structure": "a calculated one from the Open Quantum Materials Database"}, "ground_state": {"method": "r²SCAN", "program": "our DFT code", "energy_above_hull_meV_per_atom": 35, "magnetic_order": "ferromagnetic"}, "notes_on_the_results": {"notes": ["Within 1.5 eV of the Fermi level the density of states, per eV and atom and averaged over about 0.1 eV, is highest (1.37) at −1.15 eV. Within 1.5 eV of the Fermi level it is lowest (0.21) at +0.45 eV."]}, "run_times": {"this_property": ["Our DFT code, r²SCAN single point with density of states (4 atoms, 10×10×10 k-mesh, 19×19×19 k-mesh for the density of states, spin-polarised): 24 s on 4 vCPUs (AMD EPYC)."]}}